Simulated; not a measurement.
{"formula": "Na2SrGeS4", "space_group": "R3c", "property": "an insulator's quasiparticle gap, as photoemission measures it", "method": {"name": "G₀W₀, starting from the crystal as relaxed in r²SCAN", "program": "dft", "settings": {"start": "PBE"}, "as_run": ["G₀W₀ from PBE, by the DFT code, on the structure that r²SCAN relaxed in the DFT code, with the screening's full dependence on frequency and without spin–orbit coupling or phonons."], "by_quantity": ["band gap, least direct gap: G₀W₀ from PBE"], "in_general": "One step of many-body perturbation theory corrects a starting functional's band edges for screened exchange and correlation. Excitons, phonons and spin–orbit coupling, which usually lower absorption edges, are left out. Started from r²SCAN it averaged 0.1 eV above 24 simple solids' measured gaps, and started from HSE06 0.3, scattering by 0.2. From r²SCAN, shallow filled d levels left gaps too narrow, by 1.4 eV in CuCl and 0.5 in ZnO, probably partly because our basis is incomplete. The DFT code calculates the quasiparticle levels. Our own scripts extrapolate them in plane waves and k-points, interpolate the corrections onto the crystal's denser bands, and for heavy atoms may estimate spin–orbit coupling from its effect in r²SCAN.", "caveats": ["One step of GW depends on its start. From PBE it usually leaves gaps too narrow, most with shallow filled d levels, or where it more than doubles PBE's gap."]}, "notes": ["G₀W₀ from PBE, by the DFT code, on the structure that r²SCAN relaxed in the DFT code, with the screening's full dependence on frequency and without spin–orbit coupling or phonons."], "caution": "Some of these results are doubtful; see the notes after them.", "values": {"band_gap_by_G₀W₀_from_PBE_in_eV": 4.34, "least_direct_gap_by_G₀W₀_from_PBE_in_eV": 4.34, "excess_of_the_least_direct_gap_over_the_band_gap_by_G₀W₀_from_PBE_in_eV": 0}, "structure": {"cell": {"a": 23.673, "c": 6.948}, "sites": [["Na", "18b", 0.0064, 0.4648, 0], ["Na", "18b", 0.0673, 0.358, 0.8134], ["Sr", "18b", 0.145, 0.0103, 0.2739], ["Ge", "18b", -0.0003, 0.191, 0.7778], ["S", "18b", 0.002, 0.2532, 0.5322], ["S", "18b", 0.0082, 0.1064, 0.6821], ["S", "18b", 0.0741, 0.2534, 0.9915], ["S", "18b", 0.1852, 0.4258, 0.6112]], "relaxed_in": "r²SCAN", "starting_structure": "a measured one from the Crystallography Open Database"}, "notes_on_the_results": {"notes": ["Band gap by G₀W₀: 4.34 eV, direct, at Γ. Other k-points, in another valley or along a flat band, lie so near an edge in energy that whether the gap is direct is too close to tell. Taken at face value, the valence band is 0.04 eV lower at the zone-boundary point k = (0.5, 0.5, 0) than at Γ. Here k is in the reciprocal axes of the conventional cell.", "In PBE, G₀W₀'s two edge states lie 2.70 eV apart. With bare exact exchange in place of PBE's exchange and correlation they would lie 10.0 eV apart, so screening takes back 5.6 eV. The quasiparticles' weights Z are 0.76 at the top and 0.80 at the bottom.", "Convergence: 5 k-points, with the screening and the empty bands cut off at 100 eV, give an unconverged 4.29 eV. Extrapolating the mesh, from 2 and 5 points, changes that by 0.00 eV. Extrapolating the basis, by runs with harder PAW files and cutoffs of up to 220 eV on a coarser mesh, and by a remainder that is fitted to higher cutoffs in small cells, changes it by +0.05 eV. The numerical error is about ±0.05 eV, mostly from the basis.", "Spin–orbit coupling changes r²SCAN's gap by under 0.02 eV."], "on_the_method": {"caveats": ["The numerical error is about ±0.05 eV, mostly from the basis."], "uncertainty_of_the_calculation": {"band gap": "0.05 eV"}}}, "run_times": {"this_calculation": ["G₀W₀@PBE quasiparticle energies with their ground state, 2 runs (48 atoms, 2 k-points): 10 min (2,750 bands, 100 eV screening cutoff) and 93 min (2,944 bands, 105 eV screening cutoff) on 16 vCPUs.", "G₀W₀@PBE quasiparticle energies with their ground state, 3 runs (48 atoms): from 28 min (5 k-points, 2,750 bands, 100 eV screening cutoff) to 1.9 h (2 k-points, 8,527 bands, 220 eV screening cutoff) on 60 vCPUs (AMD EPYC), summing to 3.5 h.", "G₀W₀@PBE quasiparticle energies with their ground state, out of memory (48 atoms, 2 k-points, 260 eV screening cutoff): 9 s on 60 vCPUs (AMD EPYC).", "r²SCAN single point with band energies (48 atoms, 8 k-points, bands at 2 k-points): 36 s on 4 vCPUs (AMD EPYC).", "r²SCAN+SOC single point with band energies (48 atoms, 8 k-points, with a search for the band edges over many further k-points): 2.2 min on 16 vCPUs (AMD EPYC).", "Together these used 241 vCPU-hours."]}}